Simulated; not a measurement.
{"formula": "Ti5Fe4Pt", "space_group": "P4/mmm", "property": "relaxed structure and formation energy", "method": {"name": "r²SCAN", "program": "dft", "known_error": "On magnetic metals in our tests, it missed measured formation enthalpies by 0.08 eV per atom and volumes by 2% on average. Its competing phases and elements may have used any of our builds. Put on one zero, their energies agreed within 0.13 meV per atom in nine of ten, but about one magnetic run in fifty ended in another state."}, "notes": ["A learned potential took the relaxation's first steps, and DFT finished it. No distortion of lower symmetry was looked for, except any that an order of spins or orbitals brings, so the crystal may be unstable against one.", "The values with spin–orbit coupling rest on a further run, with no atom moved and the spins started along c. All the others leave it out.", "The hull is built from a list of measured and predicted phases of these elements, in the same method. Most of those were relaxed by a learned potential and then loosely by DFT, which in a few left the potential's cell as it was.", "In our tests the cohesive energies of 22 transition metals missed by 0.4 eV per atom on average, and a compound carries its elements' errors in proportion.", "The states at the Fermi level are averaged over about 0.1 eV.", "A label such as Ti1 counts that element's sites, in the structure's order.", "The formation energy is relative to ω-Ti (lower in r²SCAN than its usual form), ferromagnetic bcc Fe and fcc Pt.", "Our list of phases has no other structure of this formula, so none was compared.", "r²SCAN puts the magnetic metals Cr, Fe and Co too low in energy beside many of their compounds, so one that has been made can seem unstable, most of all where that element is among its competing phases. In our tests, the formation energies of CoSb, Co₂P, Zr₂Co, HfCo₂, FeGe, FeSi and Cr₃Si lay about 0.1 to 0.2 eV per atom above measured ones, but those of Pt's alloys with Cr or Fe (CrPt₃, FePt, FePt₃ and Fe₃Pt) lay about as far below.", "r²SCAN can give a metal moments that are too large, or that the real one lacks, and can choose the wrong order."], "caution": "Some of these results are doubtful; see the notes after them.", "structure": {"cell": {"a": 3.032, "c": 15.175}, "sites": [["Ti", "1a", 0, 0, 0], ["Ti", "2g", 0, 0, 0.1961], ["Ti", "2g", 0, 0, 0.3889], ["Fe", "2h", 0.5, 0.5, 0.0989], ["Fe", "2h", 0.5, 0.5, 0.2986], ["Pt", "1d", 0.5, 0.5, 0.5]], "relaxed_in": "r²SCAN", "before_relaxation": {"source": "a calculated one from the Alexandria database", "space_group": "P4/mmm", "cell": {"a": 2.918, "c": 15.807}, "sites": [["Ti", "1a", 0, 0, 0], ["Ti", "2g", 0, 0, 0.1884], ["Ti", "2g", 0, 0, 0.3788], ["Fe", "2h", 0.5, 0.5, 0.0939], ["Fe", "2h", 0.5, 0.5, 0.2827], ["Pt", "1d", 0.5, 0.5, 0.5]]}}, "values": {"formation_energy_eV_per_atom": -0.366, "energy_above_hull_meV_per_atom": 42, "cohesive_energy_eV_per_atom": 5.14, "band_gap_eV": 0.0, "states_at_fermi_level_per_eV_per_atom": 0.62, "unenhanced_sommerfeld_coefficient_mJ_per_K2_per_mol_of_atoms": 1.47, "density_g_per_cm3": 7.83, "volume_Å3_per_atom": 13.95, "magnetic_order": "ferrimagnetic", "kind_of_order_is_decided_in_this_method": false, "net_moment_μB_per_formula_unit": 2.22, "formation_energy_with_spin_orbit_eV_per_atom": -0.365, "band_gap_with_spin_orbit_eV": 0.0, "states_at_fermi_level_with_spin_orbit_per_eV_per_atom": 0.62, "dimensions_of_bonding": 3, "is_polar": false, "nearest_neighbours_Å": {"Ti–Fe": 2.54, "Ti–Pt": 2.73}, "neighbours": {"Ti1": "8 Fe at 2.62 Å and 6 Ti (2 at 2.98 and 4 at 3.03 Å)", "Ti2": "8 Fe (4 at 2.60 and 4 at 2.65 Å) and 6 Ti (1 at 2.93, 1 at 2.98 and 4 at 3.03 Å)", "Ti3": "4 Fe at 2.54 Å, 4 Pt at 2.73 Å and 6 Ti (1 at 2.93, 4 at 3.03 and 1 at 3.37 Å)", "Fe1": "8 Ti (4 at 2.60 and 4 at 2.62 Å) and 6 Fe (1 at 3.00 and 5 at 3.03 Å)", "Fe2": "8 Ti (4 at 2.54 and 4 at 2.65 Å), 5 Fe at 3.03 Å and 1 Pt at 3.06 Å", "Pt": "8 Ti at 2.73 Å, 4 Pt at 3.03 Å and 2 Fe at 3.06 Å"}, "lowest_mixture_of_other_formulas": [{"formula": "TiFe2", "space_group": "Fd-3m", "share_of_atoms": 0.6, "formation_energy_eV_per_atom": -0.218, "structure_is_by_analogy": true}, {"formula": "Ti3Pt", "space_group": "Pm-3n", "share_of_atoms": 0.4, "formation_energy_eV_per_atom": -0.694, "structure_is_from": "the Materials Project"}], "energy_above_that_mixture_meV_per_atom": 42}, "notes_on_the_results": {"notes": ["The TiFe₂ in the mixture lies 7 meV per atom below a measured form, which is in space group P6_3/mmc (COD 1539904).", "The magnetic order is undecided, since the lowest states are too close to rank with confidence."]}, "run_times": {"relaxation_and_ground_state": ["The learned potential PET-OMat, first guess at the structure, which DFT may not use (10 atoms): 15 s on 4 vCPUs (AMD EPYC).", "r²SCAN single point, 2 runs (10 atoms, spin-polarised): 27 s (64 k-points) and 58 s (288 k-points, light settings) on 4 vCPUs (AMD EPYC).", "r²SCAN single point (20 atoms, 200 k-points, spin-polarised, light settings): 2.1 min on 16 vCPUs (AMD EPYC).", "r²SCAN relaxation, 6 runs (spin-polarised): from 26 s (10 atoms, 288 k-points, 6 steps) to 61 s (20 atoms, 338 k-points, 5 steps) on 16 vCPUs (AMD EPYC), summing to 4.2 min.", "r²SCAN single point, 44 runs (10 atoms, light settings): from 13 s (324 k-points) to 1.9 min (324 k-points, spin-polarised) on 4 vCPUs, summing to 32 min.", "r²SCAN single point, 22 runs (spin-polarised): from 12 s (20 atoms, 162 k-points, light settings) to 3.8 min (20 atoms, 200 k-points, light settings) on 16 vCPUs (AMD EPYC), summing to 13 min.", "r²SCAN single point with band energies (10 atoms, 676 k-points, bands at 162 k-points, spin-polarised): 26 s on 16 vCPUs (AMD EPYC).", "r²SCAN single point with density of states (10 atoms, 162 k-points, 1,296-point k-mesh for the density of states, spin-polarised): 16 s on 16 vCPUs (AMD EPYC).", "r²SCAN+SOC single point with density of states (10 atoms, 162 k-points, 1,296-point k-mesh for the density of states): 35 s on 16 vCPUs (AMD EPYC).", "Together these used 7.8 vCPU-hours."]}}